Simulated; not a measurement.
{"formula": "LuRh2", "space_group": "Fd-3m", "property": "relaxed structure and ground state", "method": {"name": "B3LYP", "program": "dft", "in_general": "The crystal is relaxed with density functional theory in a plane-wave PAW code, using B3LYP, a hybrid functional that was fitted to molecules, with a fifth of exact exchange, with spin. DFT starts from a learned potential's guess (PET-MAD or PET-OMat) where that lies near the starting structure, and from the starting structure too where the guess goes far. A few collinear magnetic orders are tried wherever a moment survives, and the relaxation keeps the starting symmetry unless such an order lowers it. All this is at 0 K, for perfectly ordered crystals, without zero-point energy, spin–orbit coupling, a Hubbard U or long-range dispersion forces. Here r²SCAN relaxes each crystal first and searches its magnetic orders. B3LYP then relaxes it again on a coarser k-mesh, and its energy is corrected to the usual mesh by the change that r²SCAN shows between the two. In HSE06, where we tested it, that leaves an error of about 2 meV per atom in an insulator, and up to 20 in a metal. Where both functionals give a crystal no moments and a gap of over 0.15 eV, and r²SCAN shows that the coarser mesh displaces its structure, that is corrected in the same way."}, "notes": ["B3LYP began from r²SCAN's result, and ran on a coarser k-mesh. Its energy is corrected to the usual mesh by the change that r²SCAN shows between the two, which in a metal leaves it uncertain by 5 to 20 meV per atom."], "structure": {"origin_choice": 2, "cell": {"a": 7.506}, "sites": [["Lu", "8a", 0.125, 0.125, 0.125], ["Rh", "16d", 0.5, 0.5, 0.5]], "relaxed_in": "B3LYP", "starting_structure": "a measured one from the Crystallography Open Database", "before_relaxation": {"space_group": "Fd-3m", "origin_choice": 2, "cell": {"a": 7.416}, "sites": [["Lu", "8a", 0.125, 0.125, 0.125], ["Rh", "16d", 0.5, 0.5, 0.5]]}}, "values": {"volume_Å3_per_atom": 17.62, "density_g_per_cm3": 11.96, "formation_energy_eV_per_atom": -0.923, "band_gap_eV": 0.0, "magnetic_order": "none"}, "measured": ["Measured at an unlisted temperature: a = 7.416 Å (Transactions of the Metallurgical Society of AIME 236, 1509, 1966; COD 1537888). The relaxed volume is 3.7% larger."], "notes_on_the_results": {"notes": ["Relaxed LuRh₂: space group Fd-3m, 6 atoms in the primitive cell, 17.62 Å³ per atom, 11.96 g/cm³", "Neighbours: Lu has 12 Rh at 3.11 Å and 4 Lu at 3.25 Å. Rh has 6 Rh at 2.65 Å and 6 Lu at 3.11 Å [icosahedron].", "Formation energy: −0.923 eV per atom, from hcp Lu (space group P6_3/mmc, ferromagnetic in the lowest state that our search found in B3LYP, unlike the real metal) and fcc Rh (space group Fm-3m).", "Magnetism: no moments. No lower state with moments came from a search in r²SCAN, or from a start with high spins in B3LYP.", "r²SCAN had relaxed the crystal to 16.99 Å³ per atom.", "Band gap (B3LYP): none, so it is a metal."]}, "run_times": {"this_calculation": ["r²SCAN single point, 7 runs (6 atoms): from 3 s (7×7×7 k-mesh, light settings) to 11 s (1,024 k-points) on 4 vCPUs, summing to 45 s.", "r²SCAN relaxation (6 atoms, 7×7×7 k-mesh, 4 steps): 4 s on 4 vCPUs (AMD EPYC).", "B3LYP single point, 3 runs (6 atoms, 5×5×5 k-mesh): from 18 s to 80 s (spin-polarised) on 16 vCPUs, summing to 3.0 min.", "B3LYP relaxation (6 atoms, 5×5×5 k-mesh, 5 steps): 63 s on 16 vCPUs (AMD EPYC).", "Together these used 67 vCPU-minutes."]}}